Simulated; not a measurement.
{"formula": "Ca3Cr2Ti3O12", "space_group": "Ia-3d", "property": "magnetic ground state among collinear orders", "method": {"name": "r²SCAN+U (U = 1 eV on Cr and 1.4 eV on Ti)", "program": "dft", "known_error": "On oxides and halides with a U in our tests, it told rightly whether a magnet has a net moment or is an antiferromagnet in 158 of 184, missed measured ordered moments by 0.3 μB on average, and gave an order to 10 of 11 that really have none. Its competing phases and elements may have used any of our builds. Put on one zero, their energies agreed within 0.13 meV per atom in nine of ten, but about one magnetic run in fifty ended in another state."}, "notes": ["The moments are spins alone, and a site's is that within a sphere whose radius is about 0.4 of its atom's shortest bond.", "In our tests on oxides, the gap in r²SCAN with a U missed measured ones by 0.5 eV on average, and was about as often too wide as too narrow."], "caution": "Some of these results are doubtful; see the notes after them.", "structure": {"cell": {"a": 12.458}, "sites": [["Ca", "24c", 0.125, 0, 0.25], ["Cr", "16a", 0, 0, 0], ["Ti", "24d", 0.375, 0, 0.25], ["O", "96h", 0.0319, 0.0501, 0.649]], "relaxed_in": "r²SCAN+U (U = 1 eV on Cr and 1.4 eV on Ti)", "starting_structure": "a calculated one from the Materials Project"}, "values": {"magnetic_order": "ferrimagnetic", "kind_of_order_is_decided_in_this_method": false, "net_moment_μB_per_formula_unit": 1.5, "magnetisation_T": 0.072, "site_moments_μB": {"Cr": [2.44, -2.44], "Ti": [0.01, -0.01]}, "list_of_orders": [{"order": "spins opposed in half of the Cr–Cr pairs at 5.39 Å and all at 6.23 Å", "energy_meV_per_magnetic_atom": -1.1}, {"order": "spins opposed in half of the Cr–Cr pairs at 5.39 Å and 2/3 at 6.23 Å", "energy_meV_per_magnetic_atom": -0.8}, {"order": "the ground state's order (spins opposed in half of the Cr–Cr pairs at 5.39 Å and 7/12 at 6.23 Å)", "energy_meV_per_magnetic_atom": -0.4}, {"order": "spins opposed in 3/8 of the Cr–Cr pairs at 5.39 Å and half at 6.23 Å", "energy_meV_per_magnetic_atom": -0.4}, {"order": "parallel spins", "energy_meV_per_magnetic_atom": 0}, {"order": "spins opposed in all of the Cr–Cr pairs at 5.39 Å and none at 6.23 Å", "energy_meV_per_magnetic_atom": 2.4}]}, "ground_state": {"method": "r²SCAN+U", "program": "dft", "energy_above_hull_meV_per_atom": 21}, "notes_on_the_results": {"notes": ["By their coarse meshes of k-points, the list's energies can be several meV off.", "The magnetic order is undecided, since the lowest states are too close to rank with confidence. One of them has opposed spins and no net moment, and the values are for another. Spins are opposed in half of the Cr–Cr pairs at 5.39 Å and in 7/12 at 6.23 Å.", "No state is clearly lower than this one, of those found from 16 collinear starts. The list's distances and energies, per Cr, are from rougher runs with fewer k-points, on the structure relaxed from parallel spins. With the full k-points, and relaxed only where that promised a gain, this state lies 0.4 meV per Cr below parallel spins. Relaxing this order promised next to no gain, so its structure is the one to which the parallel start relaxed. The gap depends on the order: in r²SCAN+U and on the same k-points, another state, with opposed spins and no net moment, has a gap that is 0.22 eV wider. In the rougher runs, an opposed order at −1.1 meV per Cr has a gap in r²SCAN+U that is 0.27 eV wider than parallel spins'. The list leaves out further states, from 0.0 up."]}}